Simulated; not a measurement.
{"formula": "MgSO3", "space_group": "P2_1/c", "property": "refractive index and optical absorption", "method": {"name": "r²SCAN by independent particles, moved to HSE06's gap, without excitons, local fields, phonons or spin–orbit coupling", "program": "dft", "known_error": "In our tests on 54 crystals with direct gaps over 1.2 eV, it missed the refractive index measured below the gap by 3% on average, while Abbe numbers were about a quarter too high, and absorption near the edge was often only half the measured."}, "notes": ["The onsets share the error of HSE06's gap. In our tests on 19 crystals other than halides to which it gave over 6 eV, HSE06 missed the measured gap, mostly an edge of absorption, by 0.65 eV on average, and was usually too narrow.", "Coordinates of k are in the reciprocal axes of the conventional cell.", "The remaining notes are on the crystal's structure and ground state.", "The gap in r²SCAN is typically 20 to 30% too narrow, by our tests."], "values": {"refractive_index_at_long_wavelengths": 1.67, "electronic_permittivity": 2.79, "refractive_index_at_589_nm": 1.69, "refractive_index_at_589_nm_by_polarisation": {"at 3° from c": 1.66, "along b": 1.67, "nearly perpendicular to the bc plane": 1.74}, "birefringence_at_long_wavelengths": 0.076, "birefringence_at_589_nm": 0.079, "abbe_number": 55, "onset_of_direct_absorption_at_1_per_μm_eV": 6.49, "onset_above_band_gap_eV": 0.04, "onset_of_direct_absorption_at_10_per_μm_eV": 6.82, "direct_absorption_at_589_nm_per_μm": 0, "efficiency_of_an_ideal_solar_cell_0.5_μm_thick_by_direct_absorption_percent": 0.0}, "structure": {"cell": {"a": 5.277, "b": 11.952, "c": 8.048, "beta": 100.59}, "sites": [["Mg", "4e", 0.1047, 0.2457, 0.1594], ["Mg", "4e", 0.3395, 0.5779, 0.1163], ["S", "4e", 0.0762, 0.5183, 0.7426], ["S", "4e", 0.4923, 0.6764, 0.5056], ["O", "4e", 0.0427, 0.5996, 0.2597], ["O", "4e", 0.1077, 0.0805, 0.6596], ["O", "4e", 0.277, 0.7338, -0.009], ["O", "4e", 0.255, 0.2396, 0.9248], ["O", "4e", 0.3273, 0.5131, 0.8732], ["O", "4e", 0.4605, 0.1608, 0.1763]], "relaxed_in": "r²SCAN", "starting_structure": "a calculated one from the Materials Project"}, "ground_state": {"method": "r²SCAN", "program": "dft", "energy_above_hull_meV_per_atom": 91, "magnetic_order": "none"}, "notes_on_the_results": {"notes": ["Every transition is moved up by 1.10 eV, which makes the least direct gap 6.45 eV, as in HSE06. That is also its band gap, to within 0.02 eV.", "The transition across r²SCAN's least direct gap, at a point near k = (0, 0.22, 0), is weak: its Kane energy 2|p|²/m is 0.19 eV, as a mean over polarisations. That is summed over the 2 transitions within about 0.03 eV of the lowest. The first transition at that point whose mean Kane energy is 1 eV or more lies 1.07 eV higher.", "Some polarisation reaches 1 per μm at 6.45 eV, and at 6.61 eV all of them do, a spread of 0.16 eV. The first polarisation lies at 39° from c and the last at 27° from a, 88° apart.", "Up to 13 eV, the mean ε₂, smoothed by 0.1 eV, has peaks of 2.6 at 7.8 eV, 2.6 at 8.5 eV and 2.2 at 10.6 eV.", "The remaining notes are on the crystal's structure and ground state.", "Another structure of this formula, one from the Materials Project in space group R-3, lies 15 meV per atom below the crystal."]}, "run_times": {"this_property": ["HSE06 single point with band energies (40 atoms, 12 k-points, bands at 8 k-points): 66 s on 16 vCPUs (Intel Xeon).", "r²SCAN single point with independent-particle optics (40 atoms, 40 k-points, 20-point k-mesh for the optics, 247 bands, k·p interpolation between the k-points): 89 s on 16 vCPUs (Intel Xeon).", "r²SCAN single point with independent-particle optics (40 atoms, 40 k-points, 1 k-point for the optics, 72 empty bands): 11 s on 16 vCPUs (AMD EPYC).", "Together these used 44 vCPU-minutes."]}}